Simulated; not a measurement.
{"formula": "MgZn2", "space_group": "P6_3/mmc", "property": "shifts of the vibrations at Γ with pressure", "method": {"name": "harmonic modes at Γ, from force constants by perturbation theory in r²SCAN, in cells with 2% less and more volume, with the shape and atoms relaxed", "program": "The DFT code, with our own scripts for the modes and their slopes", "known_error": "In our only test on a metal, Sb, the slope was nearly twice the measured one, while in 14 insulators without moments, half of 62 measured slopes, all under 10 cm⁻¹ per GPa, were met within 0.4."}, "notes": ["A Grüneisen parameter is −d ln ν/d ln V, and a slope is that times the frequency over the bulk modulus, both at zero pressure and 0 K.", "In our tests, two codes' Grüneisen parameters differed by up to 0.15 for lines above 170 cm⁻¹, and mostly by up to 0.4 for those from 90 to 150, and none under 90 was compared. For a line near 90 cm⁻¹ that pressure softens fast, they were −5.9 and −4.4.", "In our tests on 20 non-magnetic metals in r²SCAN, 1.5 times the k-points along each axis changed the highest line's Grüneisen parameter by 3% or less in 18, and by 10 and 14% in the other two.", "The k-points can move a metal's low modes far: in our tests a denser mesh raised one by half in one metal, and made a large imaginary one real in another."], "caution": "Some of these results are doubtful; see the notes after them.", "structure": {"cell": {"a": 5.131, "c": 8.426}, "sites": [["Mg", "4f", "1/3", "2/3", 0.0625], ["Zn", "2a", 0, 0, 0], ["Zn", "6h", 0.8307, 0.6614, 0.25]], "relaxed_in": "r²SCAN", "starting_structure": "a calculated one from the Materials Project"}, "values": {"highest_mode_slope_cm-1_per_GPa": 6.8, "highest_mode_gruneisen_parameter": 1.92, "least_gruneisen_parameter_of_modes_from_50_cm-1": 1.0, "modes": [{"frequency_cm-1": 81, "symmetry": "E2g", "allowed_in": "Raman", "gruneisen_parameter": 1.7, "slope_cm-1_per_GPa": 1.8, "kinetic_energy_and_motion": "Zn 98%"}, {"frequency_cm-1": 86, "symmetry": "B1u", "allowed_in": "neither Raman nor infrared", "gruneisen_parameter": 1.0, "slope_cm-1_per_GPa": 1.1, "kinetic_energy_and_motion": "Zn 100%"}, {"frequency_cm-1": 89, "symmetry": "A2g", "allowed_in": "neither Raman nor infrared", "gruneisen_parameter": 1.1, "slope_cm-1_per_GPa": 1.3, "kinetic_energy_and_motion": "Zn 100%"}, {"frequency_cm-1": 92, "symmetry": "E2u", "allowed_in": "neither Raman nor infrared", "gruneisen_parameter": 1.1, "slope_cm-1_per_GPa": 1.4, "kinetic_energy_and_motion": "Zn 97%"}, {"frequency_cm-1": 112, "symmetry": "E1g", "allowed_in": "Raman", "gruneisen_parameter": 2.1, "slope_cm-1_per_GPa": 3.1, "kinetic_energy_and_motion": "Zn 100%"}, {"frequency_cm-1": 123, "symmetry": "E1u", "allowed_in": "infrared", "gruneisen_parameter": 1.9, "slope_cm-1_per_GPa": 3.0, "kinetic_energy_and_motion": "Zn 99%"}, {"frequency_cm-1": 134, "symmetry": "E2u", "allowed_in": "neither Raman nor infrared", "gruneisen_parameter": 2.0, "slope_cm-1_per_GPa": 3.6, "kinetic_energy_and_motion": "Zn 67%, Mg 33%"}, {"frequency_cm-1": 142, "symmetry": "B1g", "allowed_in": "neither Raman nor infrared", "gruneisen_parameter": 1.9, "slope_cm-1_per_GPa": 3.5, "kinetic_energy_and_motion": "Zn 96%"}, {"frequency_cm-1": 166, "symmetry": "E1u", "allowed_in": "infrared", "gruneisen_parameter": 1.9, "slope_cm-1_per_GPa": 4.2, "kinetic_energy_and_motion": "Zn 54%, Mg 46%"}, {"frequency_cm-1": 167, "symmetry": "A2u", "allowed_in": "infrared", "gruneisen_parameter": 2.0, "slope_cm-1_per_GPa": 4.5, "kinetic_energy_and_motion": "Mg 74%, Zn 26%"}, {"frequency_cm-1": 174, "symmetry": "E2g", "allowed_in": "Raman", "gruneisen_parameter": 1.96, "slope_cm-1_per_GPa": 4.5, "kinetic_energy_and_motion": "Zn 92%"}, {"frequency_cm-1": 174, "symmetry": "B2u", "allowed_in": "neither Raman nor infrared", "gruneisen_parameter": 1.9, "slope_cm-1_per_GPa": 4.4, "kinetic_energy_and_motion": "Zn 97%"}, {"frequency_cm-1": 179, "symmetry": "B1g", "allowed_in": "neither Raman nor infrared", "gruneisen_parameter": 1.92, "slope_cm-1_per_GPa": 4.5, "kinetic_energy_and_motion": "Mg 96%"}, {"frequency_cm-1": 179, "symmetry": "E2u", "allowed_in": "neither Raman nor infrared", "gruneisen_parameter": 2.1, "slope_cm-1_per_GPa": 5.0, "kinetic_energy_and_motion": "Mg 63%, Zn 37%"}, {"frequency_cm-1": 197, "symmetry": "E1u", "allowed_in": "infrared", "gruneisen_parameter": 2.06, "slope_cm-1_per_GPa": 5.4, "kinetic_energy_and_motion": "Zn 62%, Mg 38%"}, {"frequency_cm-1": 222, "symmetry": "A1g", "allowed_in": "Raman", "gruneisen_parameter": 1.68, "slope_cm-1_per_GPa": 4.9, "kinetic_energy_and_motion": "Mg 93%"}, {"frequency_cm-1": 224, "symmetry": "A2u", "allowed_in": "infrared", "gruneisen_parameter": 1.95, "slope_cm-1_per_GPa": 5.8, "kinetic_energy_and_motion": "Zn 90%"}, {"frequency_cm-1": 225, "symmetry": "E1g", "allowed_in": "Raman", "gruneisen_parameter": 1.72, "slope_cm-1_per_GPa": 5.1, "kinetic_energy_and_motion": "Mg 100%"}, {"frequency_cm-1": 225, "symmetry": "B2u", "allowed_in": "neither Raman nor infrared", "gruneisen_parameter": 1.73, "slope_cm-1_per_GPa": 5.2, "kinetic_energy_and_motion": "Mg 94%"}, {"frequency_cm-1": 239, "symmetry": "E2g", "allowed_in": "Raman", "gruneisen_parameter": 1.71, "slope_cm-1_per_GPa": 5.4, "kinetic_energy_and_motion": "Mg 90%"}, {"frequency_cm-1": 258, "symmetry": "A1g", "allowed_in": "Raman", "gruneisen_parameter": 1.91, "slope_cm-1_per_GPa": 6.5, "kinetic_energy_and_motion": "Zn 93%"}, {"frequency_cm-1": 269, "symmetry": "B2u", "allowed_in": "neither Raman nor infrared", "gruneisen_parameter": 1.92, "slope_cm-1_per_GPa": 6.8, "kinetic_energy_and_motion": "Zn 96%"}], "bulk_modulus_GPa": 75, "percent_change_of_axes_for_1_percent_of_volume": {"a": 0.33, "c": 0.34}}, "measured": ["Measured: bulk modulus 59.4 GPa (C14).", "Measured: bulk modulus 60.2 GPa (single crystal, Hill average of measured single-crystal elastic constants)."], "ground_state": {"method": "r²SCAN", "program": "dft", "energy_above_hull_meV_per_atom": 0, "magnetic_order": "none"}, "notes_on_the_results": {"notes": ["If it's really a metal, free electrons largely hide the infrared lines.", "A separate calculation of its harmonic spectrum, by frozen waves, found no imaginary mode at its own wavevectors."]}, "run_times": {"this_property": ["r²SCAN relaxation in a fixed cell, 5 runs (12 atoms, 600 k-points): from 6 s (1 step) to 13 s (3 steps) on 16 vCPUs (AMD EPYC), summing to 52 s.", "r²SCAN DFPT Γ-point phonons with their ground state, 3 runs (12 atoms, 600 k-points): 11 to 12 min each on 16 vCPUs (AMD EPYC), summing to 34 min.", "Together these used 9.3 vCPU-hours."]}}